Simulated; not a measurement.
{"formula": "TiCrMnIr", "space_group": "F-43m", "property": "relaxed structure and formation energy", "method": {"name": "r²SCAN", "program": "dft", "known_error": "On magnetic metals in our tests, it missed measured formation enthalpies by 0.08 eV per atom and volumes by 2% on average. Its competing phases and elements may have used any of our builds. Put on one zero, their energies agreed within 0.13 meV per atom in nine of ten, but about one magnetic run in fifty ended in another state."}, "notes": ["A learned potential took the relaxation's first steps, and DFT finished it. No distortion of lower symmetry was looked for, except any that an order of spins or orbitals brings, so the crystal may be unstable against one.", "The values with spin–orbit coupling rest on a further run, with no atom moved and the spins started along c. All the others leave it out.", "The hull is built from a list of measured and predicted phases of these elements, in the same method. Most of those were relaxed by a learned potential and then loosely by DFT, which in a few left the potential's cell as it was.", "In our tests the cohesive energies of 22 transition metals missed by 0.4 eV per atom on average, and a compound carries its elements' errors in proportion.", "Our list of phases has no other structure of this formula, so none was compared.", "r²SCAN puts the magnetic metals Cr, Fe and Co too low in energy beside many of their compounds, so one that has been made can seem unstable, most of all where that element is among its competing phases. In our tests, the formation energies of CoSb, Co₂P, Zr₂Co, HfCo₂, FeGe, FeSi and Cr₃Si lay about 0.1 to 0.2 eV per atom above measured ones, but those of Pt's alloys with Cr or Fe (CrPt₃, FePt, FePt₃ and Fe₃Pt) lay about as far below.", "r²SCAN can give a metal moments that are too large, or that the real one lacks, and can choose the wrong order."], "caution": "Some of these results are doubtful; see the notes after them.", "structure": {"cell": {"a": 6.115}, "sites": [["Ti", "4a", 0, 0, 0], ["Cr", "4c", 0.25, 0.25, 0.25], ["Mn", "4b", 0.5, 0.5, 0.5], ["Ir", "4d", 0.75, 0.75, 0.75]], "relaxed_in": "r²SCAN", "before_relaxation": {"source": "a calculated one from the Alexandria database", "space_group": "F-43m", "cell": {"a": 6.072}, "sites": [["Ti", "4a", 0, 0, 0], ["Cr", "4c", 0.25, 0.25, 0.25], ["Mn", "4b", 0.5, 0.5, 0.5], ["Ir", "4d", 0.75, 0.75, 0.75]]}}, "values": {"formation_energy_eV_per_atom": -0.515, "energy_above_hull_meV_per_atom": 0, "cohesive_energy_eV_per_atom": 5.15, "band_gap_eV": 0.0, "states_at_fermi_level_per_eV_per_atom": 0.03, "unenhanced_sommerfeld_coefficient_mJ_per_K2_per_mol_of_atoms": 0.07, "density_g_per_cm3": 10.08, "volume_Å3_per_atom": 14.29, "magnetic_order": "ferrimagnetic", "kind_of_order_is_decided_in_this_method": true, "net_moment_μB_per_formula_unit": 2.0, "formation_energy_with_spin_orbit_eV_per_atom": -0.512, "band_gap_with_spin_orbit_eV": 0.0, "states_at_fermi_level_with_spin_orbit_per_eV_per_atom": 0.04, "dimensions_of_bonding": 3, "is_polar": false, "nearest_neighbours_Å": {"Cr–Mn": 2.65, "Ti–Cr": 2.65, "Ti–Ir": 2.65}, "neighbours": {"Ti": "4 Cr at 2.65 Å, 4 Ir at 2.65 Å and 6 Mn at 3.06 Å", "Cr": "4 Mn at 2.65 Å, 4 Ti at 2.65 Å and 6 Ir at 3.06 Å", "Mn": "4 Cr at 2.65 Å, 4 Ir at 2.65 Å and 6 Ti at 3.06 Å", "Ir": "4 Ti at 2.65 Å, 4 Mn at 2.65 Å and 6 Cr at 3.06 Å"}, "lowest_mixture_of_other_formulas": [{"formula": "Ti2MnIr", "space_group": "Fm-3m", "share_of_atoms": 0.333, "formation_energy_eV_per_atom": -0.682, "structure_is_from": "the Materials Project"}, {"formula": "CrMn2Ir", "space_group": "Fm-3m", "share_of_atoms": 0.333, "formation_energy_eV_per_atom": -0.352, "structure_is_by_analogy": true}, {"formula": "TiIr", "space_group": "Cmmm", "share_of_atoms": 0.167, "formation_energy_eV_per_atom": -0.957, "structure_is_from": "OQMD"}, {"formula": "Cr", "share_of_atoms": 0.167}], "energy_above_that_mixture_meV_per_atom": -10}, "notes_on_the_results": {"notes": ["The states at the Fermi level are averaged over about 0.1 eV. Its bands overlap so little that this average may be what gives it most of them, so they and the Sommerfeld coefficient are only rough.", "The formation energy is relative to ω-Ti (lower in r²SCAN than its usual form), antiferromagnetic bcc Cr, antiferromagnetic δ-Mn (lower in r²SCAN than its usual form) and fcc Ir.", "It has no gap, as the valence and conduction bands overlap, by at least 0.16 eV.", "With spin–orbit coupling it has no gap, as the valence and conduction bands, of both spins together, overlap by at least 0.17 eV. Without it there is none, as they overlap by at least 0.16 eV. The two overlaps come from different k-points, so a change in them needn't all be the coupling's."]}, "run_times": {"relaxation_and_ground_state": ["The learned potential PET-OMat, first guess at the structure, which DFT may not use (4 atoms): 8 s on 4 vCPUs (Intel Xeon).", "r²SCAN single point, 15 runs (spin-polarised): from 7 s (4 atoms, 9×9×9 k-mesh, light settings) to 68 s (16 atoms, 256 k-points, light settings) on 4 vCPUs (Intel Xeon), summing to 5.1 min.", "r²SCAN single point, 2 runs (16 atoms, 256 k-points, spin-polarised, light settings): 9 to 10 s each on 16 vCPUs (AMD EPYC).", "r²SCAN relaxation, 2 runs (4 atoms, 9×9×9 k-mesh, spin-polarised, 5 steps): 15 to 29 s each on 4 vCPUs (Intel Xeon).", "r²SCAN relaxation, 3 runs (spin-polarised): from 6 s (4 atoms, 15×15×15 k-mesh, 4 steps) to 27 s (8 atoms, 338 k-points, 6 steps) on 16 vCPUs, summing to 47 s.", "r²SCAN single point with band energies, 5 runs (4 atoms, 15×15×15 k-mesh, spin-polarised): from 17 s (bands at 20 k-points) to 44 s (bands at 11 k-points) on 4 vCPUs (Intel Xeon), summing to 2.4 min.", "r²SCAN single point with band energies (4 atoms, 15×15×15 k-mesh, bands at 414 k-points, spin-polarised): 8 s on 16 vCPUs (AMD EPYC).", "r²SCAN single point with density of states (4 atoms, 13×13×13 k-mesh, spin-polarised): 40 s on 4 vCPUs (Intel Xeon).", "r²SCAN+SOC single point with density of states (4 atoms, 13×13×13 k-mesh): 35 s on 16 vCPUs (Intel Xeon).", "r²SCAN+SOC single point with band energies (4 atoms, 13×13×13 k-mesh, bands at 15 k-points): 3.6 min on 4 vCPUs (Intel Xeon).", "Together these used 79 vCPU-minutes."]}}